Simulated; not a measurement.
{"material": "amorphous SiO₂/largely crystalline HfO₂ with an oxide layer of 50% Ce and 50% Yb, at 3.6×10¹⁴ cations/cm²", "family": "thinner and thicker dipole layers between amorphous silica and largely crystalline hafnia", "design": {"dopant": "Ce", "codopant": "Yb", "share": 50, "cations": 4}, "added_cations_1e14_per_cm2": {"Ce": 1.81, "Yb": 1.81}, "method": "Learned potentials made this structure. NEP89 quenched the two films, and PET-MAD relaxed them, and then, with every mass set to 25 u, melted the middle of the stack at 5000 K, held it at 3200 K for 4.5 ps, cooled it to 1400 K in 9 ps and then to 100 K, and relaxed it. r²SCAN in VASP at 420 eV (PAW, Γ point, dipole correction) then relaxed it for up to 12 steps, towards 0.12 eV/Å. Atoms tagged 0 stayed where the potentials put them, and those tagged 2 moved as one body. A threshold shift is the vacuum step of a blank, which is the same stack with a layer of HfO₂, less this stack's. The learned potential is poor for open 4f shells, so it melted Lu in place of Yb, and only the DFT relaxation tells the two apart. There Yb is trivalent, with its 4f electrons held in the core, so their levels are left out of the gap. Our DFT code has no PAW file of Eu, Gd or Yb with 4f in the core, so VASP calculated these cells. The undoped ones are our DFT code's. The blank's layer has as many cations as this one. What HSE06 adds to the blank is taken from a blank with eight. No cell was tested for whether bonds still join the silica to the hafnia.", "check_against_measurements": "At this dose the method failed its check. With La, Al and Y, mean shifts from the blank were 0.165 V off, where predicting no shift gives 0.166, though the three came out in the measured order. From the stack with no layer, which wasn't the check's zero, they were 0.05 V off. The measured values were interpolated or scaled from other doses, and the other elements and quantities are unchecked at this one. No measured shift was compared for Ce. No measured shift was compared for Yb.", "limits": "There is no silicon channel, gate metal or fixed charge, and the layer was put at the interface by hand. The potentials have no explicit long-range electrostatics. PET-MAD's energies favour large dipoles more than r²SCAN's do, so it probably exaggerates differences between layers. The slab's free faces can set its gap. The melt's height is fixed by an assumed volume for each oxide, which the added thickness mostly repeats.", "note": "This is one small glass. Its step scatters from glass to glass by 0.6 to 1.2 V, depending on the layer, so only the mean of many is a prediction. A state's shares are of its weight inside VASP's PAW spheres, and another division would give other shares.", "zero_of_the_shifts": "The blank only adds HfO₂ to HfO₂, which should shift nothing, yet its vacuum step lies 0.21 ± 0.05 V from that of the stack with no layer, for an unknown cause. So the zero of these shifts is unsure by about that much, and those from the blank were mostly more negative than the measured ones.", "threshold_shift_of_all_cells_V": {"mean": -0.228, "standard_error": 0.074, "cells": 122, "mean_from_the_stack_with_no_layer": -0.015}, "r2SCAN": {"vacuum_step_hafnia_less_silica_eV": -1.079, "slab_gap_eV": 1.478, "highest_filled_state_shares": {"O": 0.94, "Si": 0.0, "Hf": 0.06, "Ce": 0.0, "Yb": 0.0}, "lowest_empty_state_shares": {"O": 0.0, "Si": 0.0, "Hf": 0.0, "Ce": 1.0, "Yb": 0.0}, "threshold_shift_V": -0.453, "largest_force_left_eV_per_angstrom": 0.089, "dopants": {"Ce": {"effective_coordination_number": 4.81, "oxygen_bond_angstrom": 2.225, "share_of_its_oxygens_on_Si": 0.45, "share_of_its_oxygens_on_Hf": 0.55}, "Yb": {"effective_coordination_number": 5.82, "oxygen_bond_angstrom": 2.202, "share_of_its_oxygens_on_Si": 0.46, "share_of_its_oxygens_on_Hf": 0.77}}, "Si_O_Si_bridges": 43, "oxygens_on_one_Si": 10, "O_O_bonds": 0}, "structure_from_the_learned_potentials": {"cell_angstrom": [10.5, 10.5, 28.0], "elements": "O O O O O O Si O Si Si Si O O O O O Si Si Si O O O O O O Si Si Si O O O Si O O O O Si O O O O Si O O O O Si Si O O Si Si O O Si O O O O O Si Si Si Si O O O Si O O O Si O O Hf O O Hf Hf Hf O O O Hf O O O O Hf O O O Hf O O Hf O O O O Hf O Hf O O Hf O O O O O O Hf Hf Hf O Hf Hf O O O Hf Hf O Hf O O O Hf O Hf O O O O O O O O Hf Hf O O Hf Ce Ce O Yb O O O O O Yb O", "tags": "01000110010010111010110110011101111010000110111101110000110000011010101022221112112112212212212122211122122221112211111112221112121121212122221111111111111", "positions_angstrom": [[2.609, 7.785, 8.276], [8.518, 5.528, 12.419], [5.663, 5.964, 8.493], [4.306, 8.141, 6.328], [8.296, 1.01, 6.165], [10.307, 6.589, 15.432], [0.488, 2.053, 11.596], [8.242, 5.737, 7.488], [5.286, 4.387, 8.427], [7.538, 6.832, 12.609], [10.488, 8.053, 6.442], [6.395, 3.799, 7.418], [3.797, 2.971, 11.784], [2.153, 3.563, 5.708], [5.465, 3.656, 9.879], [1.244, 9.84, 9.379], [1.806, 6.15, 11.172], [8.825, 5.439, 6.002], [1.299, 8.244, 9.082], [3.838, 4.085, 7.765], [4.886, 1.102, 10.199], [2.903, 6.297, 12.354], [0.274, 1.742, 5.998], [1.543, 1.468, 12.673], [6.311, 2.086, 12.107], [6.728, 1.001, 6.495], [0.624, 3.317, 6.242], [10.424, 8.25, 15.226], [7.718, 7.135, 9.705], [10.094, 0.873, 10.927], [6.477, 1.127, 8.123], [5.781, 0.18, 9.254], [0.523, 5.676, 12.131], [6.802, 9.751, 10.125], [6.797, 1.984, 14.764], [6.797, 8.0, 7.512], [0.765, 4.036, 9.4], [1.538, 8.068, 5.924], [9.853, 0.628, 8.192], [2.889, 5.972, 6.253], [6.051, 10.086, 6.071], [7.732, 9.087, 14.521], [9.972, 3.205, 12.228], [4.785, 4.361, 5.348], [1.304, 8.337, 14.373], [1.9, 5.139, 9.883], [5.103, 2.509, 11.008], [10.262, 10.474, 9.604], [9.567, 6.902, 5.704], [9.854, 4.63, 10.066], [7.927, 8.612, 10.357], [9.739, 4.728, 11.705], [9.976, 4.324, 5.672], [4.895, 9.647, 8.393], [7.15, 6.618, 8.305], [6.222, 2.207, 5.511], [1.705, 4.682, 17.058], [1.351, 7.562, 10.54], [7.487, 4.775, 5.239], [0.604, 3.731, 7.797], [3.409, 4.463, 6.231], [5.507, 8.925, 7.074], [6.265, 3.812, 5.797], [6.174, 1.143, 13.461], [7.637, 9.447, 16.101], [0.049, 7.833, 8.094], [1.16, 2.712, 10.245], [2.859, 7.511, 6.693], [9.306, 9.218, 9.872], [9.984, 9.557, 6.093], [4.276, 8.623, 13.911], [9.77, 0.587, 6.586], [8.804, 3.597, 20.747], [1.811, 8.848, 20.754], [7.054, 10.262, 21.232], [3.554, 1.202, 22.761], [3.42, 2.334, 18.646], [5.257, 3.457, 18.653], [1.744, 3.498, 18.711], [5.306, 2.349, 22.335], [0.098, 4.793, 19.169], [3.521, 4.842, 19.125], [3.56, 8.893, 22.712], [1.825, 8.9, 18.449], [3.57, 7.671, 18.617], [1.807, 6.126, 20.944], [7.057, 6.453, 22.756], [0.111, 9.792, 19.121], [7.056, 5.012, 21.231], [1.807, 3.598, 20.75], [8.845, 4.283, 17.291], [5.309, 3.595, 20.748], [3.555, 10.261, 21.236], [5.107, 10.186, 17.007], [8.806, 8.846, 20.75], [7.121, 5.911, 17.377], [0.058, 6.452, 22.759], [5.305, 0.874, 20.947], [7.056, 1.203, 22.757], [3.274, 6.428, 15.446], [2.994, 2.669, 13.602], [7.174, 7.556, 14.099], [8.805, 2.35, 22.332], [3.557, 3.644, 22.706], [1.364, 7.04, 17.857], [1.808, 7.597, 22.336], [1.806, 0.876, 20.946], [0.056, 1.204, 22.759], [3.558, 6.451, 22.757], [5.154, 2.293, 16.815], [5.872, 7.395, 17.471], [0.349, 2.178, 18.594], [0.056, 10.263, 21.235], [3.556, 5.012, 21.23], [8.949, 9.406, 18.068], [8.762, 7.076, 17.843], [3.286, 6.064, 17.452], [5.816, 3.679, 15.42], [6.796, 4.915, 19.086], [3.492, 10.162, 19.067], [2.824, 1.503, 15.408], [5.307, 7.598, 22.332], [1.806, 2.349, 22.334], [0.055, 8.894, 22.71], [5.228, 8.894, 18.579], [5.063, 4.792, 17.095], [4.49, 4.136, 14.142], [8.806, 0.873, 20.944], [10.312, 5.796, 17.416], [5.304, 8.846, 20.747], [8.956, 2.804, 18.663], [7.058, 9.795, 18.948], [5.307, 6.124, 20.942], [6.95, 5.259, 15.452], [7.054, 8.895, 22.707], [8.839, 0.896, 17.669], [7.056, 3.646, 22.708], [10.384, 8.959, 16.667], [0.053, 3.645, 22.706], [0.056, 5.013, 21.232], [8.807, 7.598, 22.335], [8.807, 6.125, 20.944], [6.948, 2.314, 18.603], [3.552, 0.915, 17.22], [2.831, 9.947, 14.382], [4.77, 6.563, 13.815], [6.077, 6.323, 12.172], [1.521, 5.937, 14.208], [1.675, 3.946, 14.076], [2.431, 9.768, 16.716], [7.001, 10.225, 13.593], [8.086, 8.168, 11.891], [9.321, 8.905, 14.238], [6.872, 0.885, 16.852], [4.575, 0.939, 13.658]]}, "structure_after_r2SCAN": {"cell_angstrom": [10.5, 10.5, 28.0], "elements": "O O O O O O Si O Si Si Si O O O O O Si Si Si O O O O O O Si Si Si O O O Si O O O O Si O O O O Si O O O O Si Si O O Si Si O O Si O O O O O Si Si Si Si O O O Si O O O Si O O Hf O O Hf Hf Hf O O O Hf O O O O Hf O O O Hf O O Hf O O O O Hf O Hf O O Hf O O O O O O Hf Hf Hf O Hf Hf O O O Hf Hf O Hf O O O Hf O Hf O O O O O O O O Hf Hf O O Hf Ce Ce O Yb O O O O O Yb O", "tags": "01000110010010111010110110011101111010000110111101110000110000011010101022221112112112212212212122211122122221112211111112221112121121212122221111111111111", "positions_angstrom": [[2.609, 7.785, 8.276], [8.317, 5.525, 12.371], [5.663, 5.964, 8.493], [4.306, 8.141, 6.328], [8.296, 1.01, 6.165], [9.956, 6.701, 15.245], [0.28, 2.049, 11.561], [8.242, 5.737, 7.488], [5.286, 4.387, 8.427], [7.379, 6.864, 12.578], [10.488, 8.053, 6.442], [6.395, 3.799, 7.418], [3.611, 2.961, 11.641], [2.153, 3.563, 5.708], [5.44, 3.671, 9.873], [1.211, 9.849, 9.406], [1.647, 6.151, 11.17], [8.825, 5.439, 6.002], [1.295, 8.258, 9.078], [3.838, 4.085, 7.765], [4.832, 1.103, 10.163], [2.706, 6.261, 12.383], [0.274, 1.742, 5.998], [1.357, 1.434, 12.602], [6.153, 2.175, 12.078], [6.728, 1.001, 6.495], [0.624, 3.317, 6.242], [10.16, 8.356, 15.096], [7.691, 7.124, 9.715], [9.925, 0.84, 10.908], [6.477, 1.127, 8.123], [5.768, 0.188, 9.251], [0.305, 5.728, 12.07], [6.776, 9.763, 10.136], [6.519, 2.045, 14.716], [6.797, 8.0, 7.512], [0.644, 4.037, 9.391], [1.538, 8.068, 5.924], [9.853, 0.628, 8.192], [2.889, 5.972, 6.253], [6.051, 10.086, 6.071], [7.502, 9.197, 14.407], [9.762, 3.21, 12.166], [4.785, 4.361, 5.348], [1.053, 8.381, 14.26], [1.764, 5.135, 9.896], [4.974, 2.53, 10.948], [10.205, 10.45, 9.597], [9.567, 6.902, 5.704], [9.71, 4.631, 10.007], [7.889, 8.611, 10.35], [9.544, 4.74, 11.645], [9.976, 4.324, 5.672], [4.895, 9.647, 8.393], [7.15, 6.618, 8.305], [6.222, 2.207, 5.511], [1.252, 4.827, 16.786], [1.312, 7.587, 10.539], [7.487, 4.775, 5.239], [0.604, 3.731, 7.797], [3.409, 4.463, 6.231], [5.507, 8.925, 7.074], [6.265, 3.812, 5.797], [5.95, 1.215, 13.391], [7.319, 9.552, 15.98], [0.049, 7.833, 8.094], [0.983, 2.7, 10.231], [2.859, 7.511, 6.693], [9.266, 9.176, 9.823], [9.984, 9.557, 6.093], [4.029, 8.682, 13.762], [9.77, 0.587, 6.586], [8.319, 3.696, 20.492], [1.326, 8.947, 20.499], [6.57, 10.361, 20.977], [3.07, 1.301, 22.506], [2.941, 2.468, 18.394], [4.796, 3.557, 18.436], [1.276, 3.617, 18.455], [4.821, 2.448, 22.08], [-0.392, 4.864, 18.916], [3.054, 4.947, 18.889], [3.075, 8.992, 22.457], [1.34, 9.008, 18.196], [3.108, 7.817, 18.354], [1.322, 6.225, 20.689], [6.572, 6.552, 22.501], [-0.33, 9.926, 18.911], [6.571, 5.111, 20.976], [1.322, 3.697, 20.495], [8.366, 4.432, 17.049], [4.824, 3.694, 20.493], [3.071, 10.36, 20.98], [4.656, 10.261, 16.78], [8.321, 8.945, 20.495], [6.678, 6.033, 17.186], [-0.427, 6.552, 22.504], [4.82, 0.974, 20.692], [6.572, 1.302, 22.502], [2.989, 6.51, 15.309], [2.768, 2.714, 13.445], [7.009, 7.643, 14.038], [8.32, 2.449, 22.077], [3.073, 3.743, 22.451], [0.922, 7.1, 17.734], [1.324, 7.696, 22.081], [1.322, 0.975, 20.691], [-0.429, 1.303, 22.504], [3.073, 6.55, 22.502], [4.718, 2.366, 16.637], [5.442, 7.51, 17.274], [-0.098, 2.313, 18.276], [-0.429, 10.362, 20.98], [3.072, 5.111, 20.975], [8.51, 9.513, 17.904], [8.317, 7.19, 17.619], [2.838, 6.176, 17.283], [5.496, 3.738, 15.301], [6.338, 5.04, 18.873], [3.018, 10.281, 18.827], [2.484, 1.555, 15.19], [4.822, 7.697, 22.077], [1.322, 2.448, 22.079], [-0.429, 8.993, 22.455], [4.762, 8.998, 18.353], [4.667, 4.878, 16.9], [4.211, 4.166, 14.011], [8.321, 0.972, 20.689], [9.853, 5.924, 17.206], [4.82, 8.946, 20.492], [8.523, 2.946, 18.431], [6.58, 9.922, 18.719], [4.822, 6.223, 20.687], [6.454, 5.434, 15.227], [6.569, 8.994, 22.452], [8.399, 0.994, 17.547], [6.572, 3.745, 22.453], [10.069, 9.008, 16.576], [-0.432, 3.744, 22.45], [-0.429, 5.112, 20.977], [8.322, 7.697, 22.08], [8.322, 6.224, 20.689], [6.517, 2.475, 18.374], [3.126, 1.006, 17.025], [2.564, 10.003, 14.193], [4.576, 6.62, 13.765], [5.901, 6.414, 12.124], [1.251, 5.928, 14.174], [1.414, 3.959, 13.859], [2.016, 9.873, 16.473], [6.766, 10.3, 13.46], [8.027, 8.169, 11.885], [9.1, 9.124, 14.15], [6.437, 0.946, 16.746], [4.345, 1.009, 13.556]]}, "run_times": ["melt and quench of 2 cells with the learned potential PET-MAD, 64 runs (155 atoms): 1,972 to 4,486 s each on 4 vCPUs (AMD EPYC, Intel Xeon).", "r²SCAN relaxation in VASP, 128 runs (155 atoms): 1,279 to 12,850 s each on 16 vCPUs (AMD EPYC, Intel Xeon).", "HSE06 single point in VASP, 4 runs (155 atoms): 1,274 to 2,523 s each on 16 vCPUs (AMD EPYC, Intel Xeon)."]}